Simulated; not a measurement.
{"formula": "MnSbSe2Cl", "space_group": "C2/m", "property": "orbital make-up of the electronic states", "method": {"name": "r²SCAN+rVV10, with Löwdin's projections of the states", "program": "our DFT code", "known_error": "In our tests on 61 crystals, our DFT code and VASP agreed within 0.05 eV on a centre and 1 point on a share nine times in ten, but another choice of orbitals often changes a share by 10 to 60% of itself, and typically moves a centre by 0.1 eV, or by 0.3 for an early metal's d and 0.7 for a metal's p."}, "notes": ["Our DFT code projects the states on free atoms' orbitals, made orthogonal by Löwdin's method, and our own script averages over energy, so counts and shares are approximate.", "A shell's centre is the mean energy of the middle 80% of its filled states, over all its element's atoms, and its marks are the means around their 10% and 90% points. Its count includes its share of the bonds, so a formally empty shell has one too.", "The shares of the highest filled and the lowest empty state are means over any states that are degenerate with them. Those within 0.3 eV can differ, since a flatter band nearby can outweigh that state.", "The rest of the states lies in shells that aren't named, such as most elements' outer s, or in no orbital, as between the atoms. Most metals' empty p shells aren't projected on, so their neighbours' counts and shares take in part of that weight.", "These states are calculated without spin–orbit coupling, which would split Sb 5p and Se 4p.", "The remaining notes are on the crystal's structure and ground state.", "Without a U, the gap in r²SCAN+rVV10 of a compound with moments on an open d shell can be several times too narrow.", "r²SCAN+rVV10 can choose the wrong magnetic order, or give one to a crystal that really has none."], "values": {"filled_shells": {"Mn 3d": {"electrons_per_atom": 5.3, "centre_eV": -2.82, "lower_mark_eV": -4.3, "upper_mark_eV": -0.9}, "Sb 5s": {"electrons_per_atom": 1.9, "centre_eV": -8.52, "lower_mark_eV": -12.8, "upper_mark_eV": -2.0}, "Sb 5p": {"electrons_per_atom": 2.4, "centre_eV": null, "lower_mark_eV": null, "upper_mark_eV": -1.6}, "Se 4p": {"electrons_per_atom": 4.6, "centre_eV": -2.99, "lower_mark_eV": -5.8, "upper_mark_eV": -0.8}, "Cl 3p": {"electrons_per_atom": 5.6, "centre_eV": -3.22, "lower_mark_eV": -4.7, "upper_mark_eV": -1.7}}, "shares_within_0.3_eV_of_the_valence_band_top_percent": {"Se 4p": 60, "Mn 3d": 27, "Sb 5p": 5, "Sb 5s": 3, "Cl 3p": 2, "the rest": 4}, "shares_within_0.3_eV_of_the_conduction_band_bottom_percent": {"Sb 5p": 55, "Se 4p": 18, "Mn 3d": 10, "Cl 3p": 2, "Sb 5s": 2, "the rest": 14}, "shares_of_the_highest_filled_state_percent": {"Se 4p": 62, "Mn 3d": 19, "Sb 5s": 8, "Sb 5p": 6, "Cl 3p": 2, "the rest": 4}, "shares_of_the_lowest_empty_state_percent": {"Sb 5p": 60, "Se 4p": 12, "Mn 3d": 5, "Sb 5s": 3, "Cl 3p": 2, "the rest": 19}}, "structure": {"cell": {"a": 12.938, "b": 3.887, "c": 9.795, "beta": 92.41}, "sites": [["Mn", "2a", 0, 0, 0], ["Mn", "2c", 0, 0, 0.5], ["Sb", "4i", 0.2819, 0, 0.3032], ["Se", "4i", 0.0787, 0, 0.7501], ["Se", "4i", 0.3632, 0, 0.5533], ["Cl", "4i", 0.3807, 0, 0.9278]], "relaxed_in": "r²SCAN+rVV10", "starting_structure": "a calculated one, made by putting other elements into a structure from the Materials Project or the Crystallography Open Database and relaxing it with the learned potential PET-OMat"}, "ground_state": {"method": "r²SCAN+rVV10", "program": "our DFT code", "energy_above_hull_meV_per_atom": 10, "magnetic_order": "antiferromagnetic"}, "notes_on_the_results": {"notes": ["Part of Sb 5p lies far down, among the s bands, which pull its lower mark down to −11.2 eV, and can pull its centre too, which comes out at −4.17 eV, so neither is given as a value.", "Energies are from the valence-band top, and states are counted down to −12 eV, or −17 for Sb 5s, Sb 5p, Se 4p and Cl 3p. A shell may have gaps between its marks, so its centre is a mean and needn't be a level. Weight in a distant band can pull a mark far out, and the centre too."]}, "run_times": {"this_property": ["Our DFT code, r²SCAN+rVV10 single point with density of states (20 atoms, 63 k-points, 420-point k-mesh for the density of states, spin-polarised): 2.1 min on 16 vCPUs (Intel Xeon)."]}}